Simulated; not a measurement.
{"formula": "Cs2VF4", "space_group": "I4/mmm", "property": "band gap", "method": {"name": "HSE06, without phonons or spin–orbit coupling", "program": "dft", "known_error": "In our tests on 44 magnetic insulators of 3d metals, HSE06 missed the measured gap, mostly an edge of absorption, by 0.7 eV on average, and was usually too wide."}, "notes": ["Whether the gap is direct is judged in the zone of the magnetic cell, which is twice as large as the crystal's primitive cell and folds its bands.", "Excitations within a partly filled d shell can absorb light far below this gap.", "The remaining notes are on the crystal's structure and ground state.", "r²SCAN+U can choose the wrong magnetic order, or give one to a crystal that really has none."], "values": {"band_gap_eV": 3.66, "gap_type": "indirect, but nearly direct", "least_direct_gap_eV": 3.68, "sizes_of_the_largest_moments_within_atomic_spheres_μB": {"V": 2.27}}, "structure": {"cell": {"a": 4.27, "c": 14.757}, "sites": [["Cs", "4e", 0, 0, 0.3514], ["V", "2a", 0, 0, 0], ["F", "4c", 0, 0.5, 0], ["F", "4e", 0, 0, 0.1411]], "relaxed_in": "r²SCAN+U (U = 1 eV on V)", "starting_structure": "a calculated one from the Alexandria database"}, "ground_state": {"method": "r²SCAN+U", "program": "dft", "energy_above_hull_meV_per_atom": 0, "band_gap_eV": 2.89, "magnetic_order": "antiferromagnetic"}, "run_times": {"this_property": ["HSE06 single point with band energies (14 atoms, 36 k-points, bands at 5 k-points, spin-polarised): 23 s on 16 vCPUs (AMD EPYC)."]}}